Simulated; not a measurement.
{"material": "amorphous Tm₀.₉Ti₀.₁O₁.₅₅ on 4H-SiC", "family": "amorphous insulators on GaN and silicon carbide", "design": {"channel": "4H-SiC", "host": "Tm", "guest": "Ti", "share": 0.1, "nitrogen": 0}, "what": "one cell of amorphous Tm₀.₉Ti₀.₁O₁.₅₅", "formula": "Ti4Tm36O62", "method": "Quenched from the melt with the learned potential PET-MAD, which also gave the vibrations, and relaxed with its cell in r²SCAN (our DFT code). The gap with vibrations is from one snapshot, so its difference from the gap at rest is noisy. A gap is at Γ. It passes over one filled level for every 20 anions, and up to as many empty ones that are spread over fewer than ten atoms. The optical permittivity is from r²SCAN in VASP.", "check_against_measurements": {"summary": "Barriers for holes were compared with 18 photoemission values from three groups, mostly of simple oxides on GaN. A change of insulator within one group's values was 0.63 eV off, against 1.03 eV for predicting no change, but among the metal oxides alone it was hardly better than predicting no change. Barriers for electrons failed the same check (1.6 eV off, no better than no change), and oxynitrides, the interface's own dipole and the other properties are unchecked.", "properties": {"barrier for holes": {"bar": "missed, with an error in a change of 0.63 eV, where 0.5 was allowed and predicting no change gives 1.03", "least_change_taken_as_resolved": "0.65 eV"}}, "failed": {"barrier for electrons": "an error in a change of 1.63 eV, against a bar of 0.50 and 1.60 for predicting no change"}}, "known_limit": "Against 12 measured cases on GaN and SiC, ten of this method's conduction edges were within about 0.8 eV, as often high as low. MgO's was about 3 eV too low, and that of an oxide of Al and Ti 1.5 eV too high. So a change in the barrier for electrons between insulators was no better than predicting none. Where our DFT code holds a lanthanide's 4f shell in the core, it uses pslibrary's PAW files with an added f projector. That projector was set by agreement with VASP, so a repeat in VASP isn't wholly independent.", "caveats": ["The learned potential treated Tm as Lu. DFT has Tm with its 4f shell in the core, so the edges leave out any 4f levels.", "By our own rule, a cell is partly crystallised if its cations' strongest Bragg peak is over half a perfect crystal's. Glassy ones have 0.15 to 0.4 of it, and some lie between.", "The hybrid's gaps of these glasses can miss those of real films by about 2 eV either way. Silica's is 9.9 eV against a measured 8.9 (Afanas'ev and Stesmans, 2000), and MgO's barriers on GaN are 2.3 eV for holes and 0.1 for electrons, against a measured 1.2 and 2.8 (Supardan and colleagues, 2019)."], "quench_ps": 15.0, "partly_crystallised": false, "density_g_cm3": 8.678, "optical_permittivity_zz": 3.878, "gap_ev": {"r2scan": 3.884, "hse06": 5.15, "dielectric_dependent_pbe0": 6.0, "dielectric_dependent_pbe0_with_vibrations": 5.772}, "cations": {"Ti": {"anions_around": 5.5, "median_bond_angstrom": 1.917}, "Tm": {"anions_around": 6.472, "median_bond_angstrom": 2.244}}, "largest_force_left_ev_angstrom": 0.039, "structure_from_learned_potential": {"lattice_angstrom": [[11.151, 0.0, 0.0], [0.0, 11.151, 0.0], [0.0, 0.0, 11.151]], "sites_fractional": [["Ti", 0.632, 0.5688, 0.5789], ["Tm", 0.7882, 0.4888, 0.945], ["O", 0.2515, 0.9663, 0.7659], ["Tm", 0.6554, 0.2911, 0.767], ["Tm", 0.8187, 0.9686, 0.2552], ["O", 0.826, 0.4142, 0.7717], ["O", 0.9661, 0.2897, 0.5236], ["Tm", 0.7396, 0.7342, 0.0909], ["O", 0.3917, 0.4839, 0.1282], ["O", 0.5727, 0.1479, 0.1947], ["Ti", 0.1589, 0.1588, 0.2287], ["O", 0.7992, 0.1042, 0.1058], ["O", 0.1629, 0.0071, 0.4886], ["Tm", 0.3306, 0.6488, 0.5805], ["Tm", 0.5827, 0.0951, 0.3817], ["Tm", 0.9555, 0.8044, 0.9233], ["Tm", 0.6571, 0.0148, 0.0093], ["Tm", 0.9485, 0.1893, 0.0275], ["O", 0.1594, 0.7685, 0.259], ["O", 0.948, 0.6221, 0.8623], ["Tm", 0.3019, 0.8092, 0.8687], ["O", 0.3949, 0.7085, 0.2805], ["O", 0.8581, 0.3731, 0.2978], ["O", 0.0786, 0.4606, 0.6765], ["O", 0.2915, 0.349, 0.5671], ["Tm", 0.7258, 0.2763, 0.1983], ["O", 0.4603, 0.2341, 0.4472], ["O", 0.4473, 0.0466, 0.5956], ["Ti", 0.4619, 0.3529, 0.5531], ["O", 0.216, 0.5638, 0.4594], ["Tm", 0.1296, 0.083, 0.8488], ["Tm", 0.2623, 0.3233, 0.7591], ["O", 0.8727, 0.7605, 0.3469], ["Tm", 0.2437, 0.3503, 0.0382], ["Tm", 0.4809, 0.5283, 0.9578], ["O", 0.7452, 0.6705, 0.6732], ["O", 0.2364, 0.0041, 0.2299], ["O", 0.4653, 0.5127, 0.4903], ["O", 0.6372, 0.1076, 0.8363], ["Tm", 0.9686, 0.2928, 0.7213], ["Tm", 0.0967, 0.8844, 0.63], ["O", 0.1613, 0.223, 0.3838], ["O", 0.7669, 0.1563, 0.3606], ["O", 0.4461, 0.8026, 0.5042], ["Tm", 0.435, 0.0786, 0.8117], ["O", 0.8048, 0.5121, 0.5164], ["O", 0.3921, 0.6972, 0.9909], ["O", 0.9317, 0.1479, 0.8443], ["O", 0.1461, 0.7926, 0.9942], ["O", 0.2306, 0.6795, 0.7531], ["Tm", 0.0678, 0.6886, 0.4087], ["O", 0.4555, 0.2701, 0.7109], ["Tm", 0.1199, 0.4066, 0.4769], ["Tm", 0.9965, 0.1097, 0.4562], ["O", 0.3159, 0.4581, 0.8826], ["O", 0.6306, 0.6428, 0.2204], ["Tm", 0.6343, 0.7553, 0.8001], ["O", 0.9061, 0.8553, 0.1051], ["O", 0.1005, 0.0672, 0.0388], ["Tm", 0.9111, 0.5712, 0.6705], ["O", 0.209, 0.7827, 0.5161], ["O", 0.6586, 0.8907, 0.1647], ["O", 0.6558, 0.6363, 0.9476], ["O", 0.6847, 0.9296, 0.4089], ["O", 0.6506, 0.6728, 0.4516], ["O", 0.9998, 0.9282, 0.7948], ["O", 0.4701, 0.8636, 0.7636], ["Tm", 0.5649, 0.8015, 0.3195], ["Tm", 0.0864, 0.9061, 0.1472], ["Tm", 0.4082, 0.0637, 0.1528], ["Tm", 0.7881, 0.5656, 0.325], ["O", 0.081, 0.2825, 0.145], ["O", 0.0999, 0.3384, 0.8855], ["O", 0.7857, 0.1985, 0.6471], ["O", 0.4616, 0.996, 0.9851], ["O", 0.6254, 0.3907, 0.5978], ["O", 0.6378, 0.4084, 0.3193], ["O", 0.7548, 0.8703, 0.9086], ["O", 0.6197, 0.3933, 0.928], ["O", 0.1433, 0.522, 0.0642], ["Tm", 0.1314, 0.5464, 0.8629], ["Tm", 0.2723, 0.6563, 0.1333], ["Ti", 0.515, 0.9027, 0.6105], ["Tm", 0.4913, 0.526, 0.29], ["O", 0.0024, 0.051, 0.2723], ["O", 0.8503, 0.3482, 0.0559], ["O", 0.917, 0.9729, 0.5659], ["O", 0.301, 0.2195, 0.1703], ["O", 0.2985, 0.1899, 0.8938], ["O", 0.0156, 0.522, 0.3462], ["Tm", 0.7818, 0.3214, 0.476], ["Tm", 0.8142, 0.0296, 0.7343], ["O", 0.5226, 0.6172, 0.6968], ["O", 0.9775, 0.73, 0.5818], ["Tm", 0.802, 0.8095, 0.5206], ["Tm", 0.2915, 0.8676, 0.3691], ["Tm", 0.9849, 0.4518, 0.1716], ["Tm", 0.2819, 0.1471, 0.5307], ["O", 0.677, 0.9001, 0.6546], ["O", 0.1455, 0.1846, 0.675], ["O", 0.4519, 0.9684, 0.3178], ["O", 0.8509, 0.5819, 0.1228]]}, "structure_after_r2scan": {"lattice_angstrom": [[11.151, -0.203, -0.029], [-0.203, 11.374, -0.086], [-0.029, -0.086, 10.964]], "sites_fractional": [["Ti", 0.6334, 0.562, 0.5818], ["Tm", 0.7909, 0.4953, 0.9454], ["O", 0.2536, 0.9664, 0.759], ["Tm", 0.6586, 0.2859, 0.7702], ["Tm", 0.8121, 0.9812, 0.2601], ["O", 0.8299, 0.4131, 0.7705], ["O", 0.9698, 0.2863, 0.5238], ["Tm", 0.7457, 0.7416, 0.1042], ["O", 0.3752, 0.4939, 0.1297], ["O", 0.561, 0.1427, 0.1673], ["Ti", 0.1613, 0.1669, 0.2317], ["O", 0.7955, 0.1069, 0.1061], ["O", 0.1711, 0.0002, 0.4932], ["Tm", 0.3486, 0.6536, 0.5925], ["Tm", 0.5604, 0.0953, 0.3703], ["Tm", 0.9573, 0.8043, 0.9232], ["Tm", 0.6501, 0.0133, 0.0112], ["Tm", 0.9496, 0.1924, 0.0353], ["O", 0.1562, 0.7756, 0.2653], ["O", 0.9543, 0.6237, 0.858], ["Tm", 0.3165, 0.8191, 0.8709], ["O", 0.3859, 0.71, 0.2814], ["O", 0.8402, 0.3782, 0.2974], ["O", 0.075, 0.4632, 0.6752], ["O", 0.2974, 0.3461, 0.5796], ["Tm", 0.7104, 0.28, 0.1866], ["O", 0.4509, 0.2365, 0.4377], ["O", 0.4547, 0.0417, 0.5704], ["Ti", 0.4645, 0.3488, 0.5528], ["O", 0.2376, 0.5568, 0.4669], ["Tm", 0.134, 0.0795, 0.8534], ["Tm", 0.2787, 0.3121, 0.7728], ["O", 0.8077, 0.7849, 0.3233], ["Tm", 0.2397, 0.3655, 0.0499], ["Tm", 0.4875, 0.5364, 0.966], ["O", 0.7483, 0.6669, 0.6735], ["O", 0.234, 0.0169, 0.2431], ["O", 0.4695, 0.5049, 0.4988], ["O", 0.6369, 0.1033, 0.8351], ["Tm", 0.9725, 0.2914, 0.7282], ["Tm", 0.1029, 0.8786, 0.6302], ["O", 0.1692, 0.2197, 0.3951], ["O", 0.7418, 0.1609, 0.3538], ["O", 0.4526, 0.8009, 0.496], ["Tm", 0.4395, 0.0663, 0.797], ["O", 0.7952, 0.5076, 0.511], ["O", 0.396, 0.6996, 0.9889], ["O", 0.9415, 0.1437, 0.8498], ["O", 0.1555, 0.8093, 0.9998], ["O", 0.2369, 0.6817, 0.7587], ["Tm", 0.0976, 0.6698, 0.4162], ["O", 0.459, 0.2512, 0.7057], ["Tm", 0.131, 0.3994, 0.4856], ["Tm", 0.0119, 0.1063, 0.4707], ["O", 0.3217, 0.4595, 0.8849], ["O", 0.6116, 0.6428, 0.2103], ["Tm", 0.6344, 0.7583, 0.7977], ["O", 0.9101, 0.8634, 0.106], ["O", 0.1064, 0.0796, 0.0518], ["Tm", 0.9097, 0.568, 0.6643], ["O", 0.2214, 0.7782, 0.5246], ["O", 0.6569, 0.8972, 0.1651], ["O", 0.6656, 0.6415, 0.9488], ["O", 0.6492, 0.9378, 0.4388], ["O", 0.6391, 0.6625, 0.453], ["O", 0.004, 0.9266, 0.7955], ["O", 0.4765, 0.8638, 0.7429], ["Tm", 0.5627, 0.8011, 0.3143], ["Tm", 0.0867, 0.9148, 0.1563], ["Tm", 0.3903, 0.0673, 0.128], ["Tm", 0.7577, 0.5559, 0.3161], ["O", 0.079, 0.2924, 0.1583], ["O", 0.1104, 0.334, 0.8875], ["O", 0.7935, 0.1942, 0.6551], ["O", 0.4508, 0.9749, 0.9701], ["O", 0.6278, 0.382, 0.6], ["O", 0.6161, 0.4175, 0.2884], ["O", 0.7599, 0.8756, 0.9097], ["O", 0.6203, 0.3979, 0.9292], ["O", 0.1361, 0.529, 0.0631], ["Tm", 0.137, 0.5447, 0.8549], ["Tm", 0.2665, 0.6685, 0.1277], ["Ti", 0.5383, 0.9083, 0.5841], ["Tm", 0.47, 0.533, 0.2958], ["O", 0.9963, 0.0564, 0.2821], ["O", 0.8507, 0.3493, 0.0511], ["O", 0.9199, 0.9658, 0.5642], ["O", 0.2999, 0.2285, 0.1704], ["O", 0.3111, 0.1746, 0.8988], ["O", 0.0328, 0.506, 0.3555], ["Tm", 0.788, 0.3135, 0.4787], ["Tm", 0.819, 0.0248, 0.74], ["O", 0.5244, 0.6112, 0.7052], ["O", 0.9772, 0.7241, 0.5627], ["Tm", 0.8017, 0.8049, 0.5182], ["Tm", 0.2948, 0.8748, 0.3741], ["Tm", 0.9797, 0.4538, 0.1783], ["Tm", 0.2882, 0.146, 0.5375], ["O", 0.6924, 0.8902, 0.6605], ["O", 0.1449, 0.182, 0.677], ["O", 0.4484, 0.9613, 0.289], ["O", 0.8472, 0.583, 0.1315]]}, "run_times": ["r²SCAN and HSE06 on the channel's crystal in our DFT code (8 atoms): 8 s on 16 vCPUs (Intel Xeon).", "melt, quench and vibrations of the glass with PET-MAD, 6 runs (102 atoms): 2,441 to 3,265 s each on 4 vCPUs (AMD EPYC).", "r²SCAN relaxation of the glass in our DFT code, 6 runs (102 atoms): 135 to 993 s each on 16 vCPUs (AMD EPYC, Intel Xeon).", "levels of the glass in our DFT code, once with HSE06 and twice with dielectric-dependent PBE0, 6 runs (102 atoms): 240 to 572 s each on 16 vCPUs (AMD EPYC, Intel Xeon).", "melt and quench of the insulator on the channel with PET-MAD, 10 runs (272 atoms): 594 to 1,373 s each on 16 vCPUs (AMD EPYC, Intel Xeon).", "r²SCAN relaxation of the stack in our DFT code, 10 runs (368 atoms): 253 to 580 s each on 16 vCPUs (Intel Xeon)."]}